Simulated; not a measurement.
{"formula": "Al2SbP", "space_group": "I-42d", "property": "band gap under pressure", "method": {"name": "r²SCAN+rVV10, from cells of slightly less and more volume with the shape and atoms relaxed, at 0 K", "program": "dft", "known_error": "In our tests of r²SCAN on nine mostly stiff crystals without moments, the gap's dE/d ln V was on average 1.0 eV from the measured one and its dE/dP 7 meV per GPa, though a soft crystal's error per GPa can be many times that."}, "notes": ["The slopes leave out spin–orbit coupling, which can change them.", "The remaining notes are on the crystal's structure and ground state.", "The gap in r²SCAN+rVV10 is typically 20 to 30% too narrow, by our tests."], "structure": {"cell": {"a": 5.814, "c": 11.541}, "sites": [["Al", "8d", 0.2879, 0.25, 0.125], ["Sb", "4a", 0, 0, 0], ["P", "4b", 0, 0, 0.5]], "relaxed_in": "r²SCAN+rVV10", "starting_structure": "a calculated one from the Alexandria database"}, "values": {"gap_slope_with_pressure_meV_per_GPa": -20.3, "gap_slope_with_log_volume_eV": 1.48, "least_direct_gap_slope_with_log_volume_eV": 1.48, "hydrostatic_bulk_modulus_GPa": 72.6}, "ground_state": {"method": "r²SCAN+rVV10", "program": "dft", "energy_above_hull_meV_per_atom": 36, "band_gap_eV": 1.46, "band_gap_with_spin_orbit_eV": 1.37, "magnetic_order": "none"}, "notes_on_the_results": {"notes": ["With 2% less and more volume (steps of 0.02 in ln V), and the shape and atoms relaxed, the pressure changes by +1.51 and −1.39 GPa, which is a bulk modulus of 72.6 GPa. Each 1% of volume changes a by 0.34% and c by 0.33%.", "The r²SCAN+rVV10 gap changes by −30 meV when squeezed and by +29 meV when stretched, so dE/d ln V is 1.48 eV and dE/dP is −20.3 meV per GPa.", "The gap stays direct, so the least direct gap has nearly the same slope."]}, "run_times": {"this_property": ["r²SCAN+rVV10 relaxation in a fixed cell, 5 runs (8 atoms, 200 k-points): from 5 s to 6 s (both of those: 1 step) on 16 vCPUs (AMD EPYC), summing to 28 s.", "r²SCAN+rVV10 single point with band energies, 3 runs (8 atoms, 75 k-points, bands at 37 k-points): 9 to 10 s each on 4 vCPUs (AMD EPYC), summing to 29 s.", "Together these used 9.4 vCPU-minutes."]}}